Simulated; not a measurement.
{"formula": "Cs2NaScF6", "space_group": "Fm-3m", "property": "orbital make-up of the electronic states", "method": {"name": "r²SCAN, with Löwdin's projections of the states", "program": "our DFT code", "known_error": "In our tests on 61 crystals, our DFT code and VASP agreed within 0.05 eV on a centre and 1 point on a share nine times in ten, but another choice of orbitals often changes a share by 10 to 60% of itself, and typically moves a centre by 0.1 eV, or by 0.3 for an early metal's d and 0.7 for a metal's p."}, "notes": ["Our DFT code projects the states on free atoms' orbitals, made orthogonal by Löwdin's method, and our own script averages over energy, so counts and shares are approximate.", "A shell's centre is the mean energy of the middle 80% of its filled states, over all its element's atoms, and its marks are the means around their 10% and 90% points. Its count includes its share of the bonds, so a formally empty shell has one too.", "What a shell has below the lowest energy that is counted, as in the 2s bands of N, O and F, is left out, so its count can be short.", "Energies are from the valence-band top, and states are counted down to −12 eV, or −17 for Cs 5p. A shell may have gaps between its marks, so its centre is a mean and needn't be a level. Weight in a distant band can pull a mark far out, and the centre too.", "The shares of the highest filled and the lowest empty state are means over any states that are degenerate with them. Those within 0.3 eV can differ, since a flatter band nearby can outweigh that state.", "The rest of the states lies in shells that aren't named, such as most elements' outer s, or in no orbital, as between the atoms. Most metals' empty p shells aren't projected on, so their neighbours' counts and shares take in part of that weight.", "The empty d shell of Cs isn't projected on, so the other atoms' shares take in part of that weight.", "The d shell of Sc is wide enough to take in part of the neighbours' states, so its weight in the filled states can be too high.", "These states are calculated without spin–orbit coupling, which would split Cs 5p.", "The remaining notes are on the crystal's structure and ground state.", "The gap of a halide in r²SCAN is typically 25 to 35% too narrow, by our tests."], "values": {"filled_shells": {"Cs 5p": {"electrons_per_atom": 5.9, "centre_eV": -3.97, "lower_mark_eV": -4.3, "upper_mark_eV": -2.2}, "Sc 3d": {"electrons_per_atom": 1.0, "centre_eV": -1.43, "lower_mark_eV": -3.0, "upper_mark_eV": -0.9}, "F 2p": {"electrons_per_atom": 5.7, "centre_eV": -0.75, "lower_mark_eV": -1.8, "upper_mark_eV": -0.1}}, "shares_within_0.3_eV_of_the_valence_band_top_percent": {"F 2p": 96, "the rest": 4}, "shares_within_0.3_eV_of_the_conduction_band_bottom_percent": {"Sc 3d": 88, "F 2p": 9, "the rest": 3}, "shares_of_the_highest_filled_state_percent": {"F 2p": 95, "the rest": 5}, "shares_of_the_lowest_empty_state_percent": {"Sc 3d": 86, "F 2p": 9, "the rest": 5}}, "structure": {"cell": {"a": 8.823}, "sites": [["Cs", "8c", 0.25, 0.25, 0.25], ["Na", "4a", 0, 0, 0], ["Sc", "4b", 0.5, 0.5, 0.5], ["F", "24e", 0.2697, 0, 0]], "relaxed_in": "r²SCAN", "starting_structure": "a calculated one from the Materials Project"}, "ground_state": {"method": "r²SCAN", "program": "our DFT code", "energy_above_hull_meV_per_atom": 0, "magnetic_order": "none"}, "notes_on_the_results": {"notes": ["The highest energy at which Cs 5p holds most of the states is −3.53 eV, and the next band begins 1.45 eV above that."]}, "run_times": {"this_property": ["Our DFT code, r²SCAN single point with density of states (10 atoms, 5×5×5 k-mesh, 11×11×11 k-mesh for the density of states): 6 s on 16 vCPUs (AMD EPYC)."]}}